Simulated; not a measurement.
{"fragment": "Ru(CH3NC(CH3)NCH2)", "formula": "RuC4H8N2", "face": "Ru(10-15)", "about": "Part of a network of reactions for the thermal atomic layer deposition of Ru on itself. The slab was cut from the crystal at rev-vdW-DF2's lattice (a = 2.711, c = 4.276 Å), and is 7.2 Å thick, with its lowest 50% of atoms held. It has narrow (0001) terraces, between steps of both close-packed sorts. In rev-vdW-DF2's tests of this slab with Cl, CO and an adatom, a finer k-mesh than the energies' moved an energy of adsorption by up to 0.01 eV (0.6%), a wider cell (where the site was the same) by 0.01 eV (0.6%), and more held layers by 0.13 eV (7.0%), where the percentages are of those energies' mean size.", "method": "Plane-wave PAW DFT. rev-vdW-DF2 made the structures and vibrations, from starts that learned potentials proposed, and r²SCAN+rVV10, optB88-vdW and RPBE are single points on those structures. optB88-vdW is close kin to rev-vdW-DF2, so their agreement shows little, and RPBE has no dispersion, so it binds large fragments too weakly. A star marks what is adsorbed. Each fragment is alone in its cell on a clean face, where a film that grows is crowded and rough. Energies are electronic, with no zero-point energy unless they say so. The slab is Ru80, with its lowest 40 atoms held, in a cell of 1.35 nm² by 25 Å, with a dipole correction. Its k-mesh is 2×2 shifted for structures and 3×3 for energies, which are extrapolated from a Gaussian smearing of 0.2 eV. Each energy had a search for lower electronic states. rev-vdW-DF2's also tested for a magnet, and the other methods have spin only where it found one. Free molecules and solids were relaxed in rev-vdW-DF2 too, in cells and meshes of their own, and each method has one cutoff for them and the slab. Atoms count as bonded within 1.22 times the sum of their covalent radii plus 0.1 Å, and hollows of different stacking aren't told apart. Wavenumbers are with the slab held still, so by the reduced mass the stretch of a bond to one of its atoms is too low, by up to about half where that atom is much the lighter.", "search": "The learned potential PET-MAD relaxed 64 starts, which were made by docking it at random sites. It then tried 32 changes to the lowest. Another learned potential relaxed 96 more starts. DFT relaxed 5 of the proposed structures.", "known_errors": ["Against 9 binding energies of H, O and small molecules on Ru, Rh and Ir, derived from measurements, the mean absolute error was 0.33 eV (29% of the mean size) in rev-vdW-DF2, 0.49 (43%) in r²SCAN+rVV10, 0.33 (29%) in optB88-vdW and 0.29 (25%) in RPBE. In rev-vdW-DF2, all of them were too strong. RPBE's error is mostly that of NH₃ and two alkanes, which it binds too weakly or not at all. In rev-vdW-DF2, 7 differences between them of over 0.2 eV (0.61 on average) were 25% off, and 100% had the right sign. So rev-vdW-DF2 missed our pass mark (0.2 eV and 25%, with differences under 50% off and 85% right in sign). Trends between faces are barely tested. No measured case had a halogen, a precursor or a large ligand, or was on Mo or a compound.", "In all 26 whole reactions that were checked against tabulated enthalpies (of metal halides, carbonyls and RuO₄), all four methods put the way from the gaseous precursor to the film too far uphill, by a mean 1.6 to 1.9 eV a molecule (47% to 57% of the mean size). Their spread doesn't show this error, and how it's shared among the steps is unknown.", "A random 75 early fragments were searched again, about three times as hard and from another seed. In rev-vdW-DF2 that found a state over 0.1 eV lower (3% of a mean formation energy) in 6 of them, by at most 0.8 eV. The larger ones among them had had about 50 to 65 starts on PET-MAD, where later ones have 112."], "first_starts_that_became_something_else_on_PET-MAD": {"Ru(CH3NC(CH3)NCH)* + H*": 1, "Ru(CH3NC(CH2)NCH2)* + H*": 1}, "formation_energy_eV": {"reaction": "Ru(solid) + 4 CH4(g) + 2 NH3(g) → Ru(CH3NC(CH3)NCH2)* + 7 H2(g)", "rev-vdW-DF2": 2.86, "r²SCAN+rVV10": 3.27, "optB88-vdW": 2.74, "RPBE": 4.68, "range": "1.94 eV, 57% of their mean size (0.53 eV without RPBE)", "signs": "agree"}, "in_rev-vdW-DF2": {"bonded": "Ru to 5 Ru; C to 1 Ru; N to 1 Ru", "bonds_to_the_slab_Å": {"Ru1–Ru(s)": [2.47, 2.51, 2.57, 2.64, 2.67], "C2–Ru(s)": [2.13], "N5–Ru(s)": [2.05]}, "own_bonds_Å": {"C2–N5": 1.43, "N5–C6": 1.33, "C6–C7": 1.5, "Ru1–N11": 2.0, "C6–N11": 1.34, "N11–C12": 1.46}, "bader_charge_e": -0.27, "bader_charges_e": {"Ru1": 0.23, "C2": 0.16, "N5": -1.11, "C6": 1.02, "C7": 0.02, "N11": -1.09, "C12": 0.33}, "work_function_eV": {"clean": 4.87, "with_it": 3.94}, "d_band_centre_of_the_bonded_atoms_when_clean_eV": -1.43, "largest_move_of_a_slab_atom_Å": 0.12, "wavenumbers_cm-1": "48 58 101 121 126 137 158 178 186 210 239 306 311 371 473 528 539 549 665 822 950 978 1004 1042 1070 1116 1130 1155 1346 1365 1388 1392 1409 1430 1437 1442 1457 2906 2910 2943 2969 2974 3002 3005 3058", "poses_and_their_eV_above_it_on_the_structures_mesh": [["Ru to 5 Ru; C to 1 Ru; N to 1 Ru", 0.0], ["Ru to 5 Ru; C to 1 Ru; N to 2 Ru", 0.34], ["Ru to 5 Ru; C to 2 Ru; H to 1 Ru; N to 2 Ru", 0.37]], "structure_Å": "Ru1 0.00 0.00 0.54; C2 2.64 -3.15 1.95; H3 2.00 -3.84 2.52; H4 3.69 -3.20 2.28; N5 2.13 -1.81 1.87; C6 1.32 -1.31 2.80; C7 1.31 -1.85 4.20; H8 2.18 -2.49 4.37; H9 1.34 -1.02 4.93; H10 0.40 -2.43 4.40; N11 0.49 -0.31 2.45; C12 -0.26 0.43 3.46; H13 -0.94 -0.23 4.03; H14 -0.88 1.18 2.95; H15 0.41 0.95 4.16; Ru(s) -0.16 1.43 -1.52; Ru(s) 0.17 -1.42 -1.48; Ru(s) -2.24 -0.25 -0.69; Ru(s) 2.02 1.57 -0.12; Ru(s) 2.34 -1.15 -0.06; Ru(s) 2.77 -3.76 -0.08"}, "run_times": ["a search for a fragment's poses with the learned potential PET-MAD (95 atoms): 413 s on 16 vCPUs (AMD EPYC).", "relaxations with a learned potential, and not DFT (95 atoms): 19 s on one shared H100.", "rev-vdW-DF2 relaxation of a slab, 6 runs (80 to 95 atoms): 45 to 479 s each on 16 vCPUs (AMD EPYC).", "rev-vdW-DF2 single point on a slab, with a search for lower electronic states, 3 runs (80 to 95 atoms): 31 to 477 s each on 16 vCPUs (AMD EPYC).", "r²SCAN+rVV10 single point on a slab, with a search for lower electronic states, 2 runs (80 to 95 atoms): 170 to 221 s each on 16 vCPUs (AMD EPYC).", "optB88-vdW single point on a slab, with a search for lower electronic states, 2 runs (80 to 95 atoms): 45 to 90 s each on 16 vCPUs (AMD EPYC).", "RPBE single point on a slab, with a search for lower electronic states, 2 runs (80 to 95 atoms): 39 to 54 s each on 16 vCPUs (AMD EPYC).", "rev-vdW-DF2 force constants of an adsorbate by finite differences in the DFT code, 3 runs (95 atoms): 581 to 817 s each on 16 vCPUs (AMD EPYC)."]}